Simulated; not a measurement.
{"fragment": "CH2OH", "formula": "CH3O", "covered_by": "acac*, 2 in the cell, or 1.3 a nm²", "abbreviations": {"acac": "acetylacetonate, C5H7O2"}, "face": "Rh(111)", "about": "Part of a network of reactions for the thermal atomic layer deposition of Rh on itself. The slab was cut from the crystal at rev-vdW-DF2's lattice (a = 3.811 Å), and is 6.6 Å thick, with its lowest 50% of atoms held. In rev-vdW-DF2's tests of this slab with Cl, CO and an adatom, a finer k-mesh than the energies' moved an energy of adsorption by up to 0.01 eV (0.6%), a wider cell (where the site was the same) by 0.04 eV (2.1%), and more held layers by 0.06 eV (3.0%), where the percentages are of those energies' mean size. The clean slab has no moment in rev-vdW-DF2, but r²SCAN+rVV10 has a magnetic state that is 3 meV an atom lower, which isn't used.", "method": "Plane-wave PAW DFT in our DFT code. rev-vdW-DF2 made the structures and vibrations, from starts that learned potentials proposed, and r²SCAN+rVV10, optB88-vdW and RPBE are single points on those structures. optB88-vdW is close kin to rev-vdW-DF2, so their agreement shows little. RPBE has no dispersion, so it binds large fragments too weakly, to the slab and to each other. A star marks what is adsorbed. Energies are electronic, with no zero-point energy unless they say so. PET-MAD ran with D3 dispersion. The slab is Rh100, with its lowest 50 atoms held, in a cell of 1.57 nm² by 25 Å, with a dipole correction. Its k-mesh is 2×2 shifted for structures and 3×3 for energies, which are extrapolated from a Gaussian smearing of 0.2 eV. Each energy had a search for lower electronic states. rev-vdW-DF2's also tested for a magnet, and the other methods have spin only where it found one. In a bond or a structure the slab's atoms are marked (s) and the layer's (l), and z is from the slab's highest atom under the layer alone. Atoms count as bonded within 1.22 times the sum of their covalent radii plus 0.1 Å, and hollows of different stacking aren't told apart. Wavenumbers are with the slab held still, so by the reduced mass the stretch of a bond to one of its atoms is too low, by up to about half where that atom is much the lighter. The layer is held still too, so the stretch of a heavy atom's bond to one of its light atoms can be several times too low. The layer's copies are spectators, and whatever the equation names is added to them. Every structure has that same count, which stay whole on the slab but are arranged anew, and its energy is taken against the layer alone, as its own search arranged it, which needn't be the lowest way. What is added can squeeze the spectators into the rest of a small cell, which can cost more than on a wide face at this coverage. Only a metal atom that is added, bare or in a complex, may bond to spectators, and not if one of its ligands is their like. Any other bond to one counts as another species, and so as another step. Whether such a layer would form, or last at a process's temperature, isn't tested here.", "the_layer_alone_in_rev-vdW-DF2": {"copies_by_their_bonds": {"C to 1 Rh (×3); O to 1 Rh; O to 2 Rh": 2}}, "known_errors": ["Against 9 binding energies of H, O and small molecules on Ru, Rh and Ir, derived from measurements, the mean absolute error was 0.33 eV (29% of the mean size) in rev-vdW-DF2, 0.49 (43%) in r²SCAN+rVV10, 0.33 (29%) in optB88-vdW and 0.29 (25%) in RPBE. In rev-vdW-DF2, all of them were too strong. RPBE's error is mostly that of NH₃ and two alkanes, which it binds too weakly or not at all. In rev-vdW-DF2, 7 differences between them of over 0.2 eV (0.61 on average) were 25% off, and 100% had the right sign. So rev-vdW-DF2 missed our pass mark (0.2 eV and 25%, with differences under 50% off and 85% right in sign). Trends between faces are barely tested. No measured case had a halogen, a precursor or a large ligand, or was on Mo or a compound.", "That check is of clean faces. Among spectators only two values were checked, water's binding among O on Ru and CO's barrier to burning among O on Rh (with 0.44 of a layer, against the measured 0.5), and the mean absolute error was 0.18 eV (20% of the mean size) in rev-vdW-DF2, 0.33 (37%) in r²SCAN+rVV10, 0.18 (21%) in optB88-vdW and 0.27 (30%) in RPBE. These are too few for a pass.", "A lower arrangement may exist. A fragment that is no step's reactant has seldom had such a start.", "Of 161 random states and tops on covered faces, a search twice as long from another seed found one lower by over 0.1 eV for 29 (18%), by 1.12 eV at most, and only a higher one for 25. It found one for 1 of the 2 that had none.", "In 14 random cases with no spin in the narrower cells, VASP's r²SCAN+rVV10 gave the saddles' heights over their two ends within 0.008 eV of this program's on average (1.0% of their mean size), and 0.04 eV at worst."], "search": "The learned potential PET-MAD relaxed 73 starts, and then 32 changes to the lowest. Some were set aside, as a spectator broke up (6 starts); it bonded to a spectator (1 start). Another learned potential relaxed the lowest again. DFT relaxed 4 of the proposed structures.", "reaction": "CH4(g) + H2O(g) → CH2OH* + 1.5 H2(g)", "its_energy_eV": {"covered": {"rev-vdW-DF2": 0.89, "r²SCAN+rVV10": 0.84, "optB88-vdW": 0.81, "RPBE": 1.77, "range": "0.96 eV, 89% of their mean size (0.08 eV without RPBE)", "signs": "agree"}, "clean": {"rev-vdW-DF2": 0.9, "r²SCAN+rVV10": 0.87, "optB88-vdW": 0.87, "RPBE": 1.75}}, "rise_from_the_clean_face_eV": {"rev-vdW-DF2": -0.02, "r²SCAN+rVV10": -0.03, "optB88-vdW": -0.06, "RPBE": 0.02, "range": "0.08 eV, of values near zero (0.04 eV without RPBE)", "signs": "too near zero to tell"}, "in_rev-vdW-DF2": {"bonded": "C to 1 Rh; O to 1 Rh", "bonded_on_the_clean_face": "C to 1 Rh; O to 1 Rh", "bonds_to_the_slab_Å": {"C1–Rh(s)": [2.07], "O4–Rh(s)": [2.21]}, "own_bonds_Å": {"C1–H2": 1.1, "C1–H3": 1.1, "C1–O4": 1.46, "O4–H5": 0.98}, "bader_charge_e": -0.07, "bader_charges_e": {"C1": 0.29, "H2": 0.03, "H3": 0.04, "O4": -1.01, "H5": 0.59}, "work_function_eV": {"the_layer_alone": 4.63, "with_it": 4.43}, "wavenumbers_cm-1": "106 159 162 301 493 622 672 818 1057 1117 1262 1384 2934 3016 3464", "to_the_nearest_spectators_Å": ["H5–O(l) 2.16", "O4–H(l) 2.99"], "structure_Å": "C1 0.00 0.00 1.93; H2 -0.98 -0.11 2.42; H3 0.63 0.74 2.45; O4 0.72 -1.27 1.99; H5 0.11 -2.02 2.18; Rh(s) -0.23 0.66 -0.01; Rh(s) 1.11 -1.61 -0.16; O(l) -0.45 -4.09 1.90; H(l) 3.67 -1.33 2.46"}, "notes": ["Some of the clean face's values are from a cell of another width."], "run_times": ["a search for a fragment's layers with the learned potential PET-MAD (226 atoms): 5,466 s on 16 vCPUs (AMD EPYC).", "anneals by molecular dynamics, and relaxations with a learned potential, and not DFT (128 atoms): 128 s on one shared H100.", "relaxations with a learned potential, and not DFT, 2 runs (128 to 133 atoms): 2 s each on one shared H100.", "rev-vdW-DF2 relaxation of a slab in our DFT code, 8 runs (128 to 133 atoms): 183 to 1,124 s each on 16 vCPUs (AMD EPYC, Intel Xeon).", "rev-vdW-DF2 single point on a slab in our DFT code, with a search for lower electronic states, 4 runs (128 to 133 atoms): 55 to 1,106 s each on 16 vCPUs (AMD EPYC).", "a search for a fragment's poses with the learned potential PET-MAD (105 atoms): 255 s on 16 vCPUs (Intel Xeon).", "a search for a fragment's poses among spectators with the learned potential PET-MAD (133 atoms): 647 s on 16 vCPUs (Intel Xeon).", "r²SCAN+rVV10 single point on a slab in our DFT code, with a search for lower electronic states, 2 runs (128 to 133 atoms): 434 to 1,299 s each on 16 vCPUs (AMD EPYC, Intel Xeon).", "optB88-vdW single point on a slab in our DFT code, with a search for lower electronic states, 2 runs (128 to 133 atoms): 114 to 490 s each on 16 vCPUs (AMD EPYC, Intel Xeon).", "RPBE single point on a slab in our DFT code, with a search for lower electronic states, 2 runs (128 to 133 atoms): 96 to 114 s each on 16 vCPUs (AMD EPYC).", "rev-vdW-DF2 force constants of an adsorbate by finite differences in our DFT code (133 atoms): 4,915 s on 16 vCPUs (Intel Xeon)."]}